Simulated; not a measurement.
{"formula": "VW2MnB4", "space_group": "Pmm2", "property": "optical response and colour of a metal", "method": {"name": "r²SCAN", "program": "dft", "known_error": "In our tests on 21 metals, its reflectance near 633 nm missed the measured one by 4 percentage points in the median, but by 19 to 28 in copper, TiN and AuAl₂, and in an earlier test by 38 in VN."}, "notes": ["The spectrum is that of independent particles, without local fields or spin–orbit coupling. The free electrons' damping isn't calculated, but taken as 0.1 eV. The transitions between bands are smeared by 0.1 eV, and their lifetimes, which would smooth peaks and dips, are left out.", "A reflectance is a flat surface's at normal incidence, and the colour is that of its mirror reflection in daylight. They and ε are means over polarisations. The film is free-standing and has that mean ε, and the sunlight is AM1.5G. The sphere is far smaller than the wavelength, and a value for a range is a mean over photon energy.", "These are the figures of the magnetic order that is given, and can change much with that order. The plasma energy and colour can be far off if the moments are false.", "The lowest plasmon is taken as the first energy at which ε₁ rises through zero with an ε₂ under 2, or under 5 if that zero is sharp.", "The remaining notes are on the crystal's structure and ground state.", "r²SCAN can give a metal moments that are too large, or that the real one lacks, and can choose the wrong order."], "values": {"unscreened_plasma_energy_of_free_electrons_eV": 4.32, "least_unscreened_plasma_energy_over_polarisations_eV": 3.85, "polarisation_of_plasmon_and_onset": "along a", "lowest_plasmon_eV": null, "interband_onset_eV": null, "reflectance_percent": {"450 nm": 49, "550 nm": 53, "633 nm": 55, "650 nm": 56}, "permittivity_at_633_nm": {"ε1": 0.96, "ε2": 23}, "interband_ε2": {"0.5 eV": 62, "0.75 eV": 39, "1 eV": 42, "1.25 eV": 38, "1.5 eV": 29, "2 eV": 22, "3 eV": 15, "5 eV": 12}, "colour_CIELAB": {"L*": 78, "a*": -1, "b*": 4, "C*": 4}, "sunlight_absorbed_by_an_opaque_piece_percent": 41, "daylight_through_a_10_nm_film_percent": 21, "width_of_hyperbolic_range_eV": 0.0, "absorption_of_a_small_sphere_in_water_um2_per_um3": {"400 to 700 nm": 14, "700 to 1350 nm": 4.4}, "mean_interband_ε2_from_800_to_2500_nm": 40}, "structure": {"cell": {"a": 3.025, "b": 3.112, "c": 8.174}, "sites": [["V", "1a", 0, 0, 0], ["W", "1b", 0, 0.5, 0.4871], ["W", "1d", 0.5, 0.5, 0.7913], ["Mn", "1c", 0.5, 0, 0.2735], ["B", "1a", 0, 0, 0.7023], ["B", "1b", 0, 0.5, 0.2031], ["B", "1c", 0.5, 0, 0.5721], ["B", "1d", 0.5, 0.5, 0.0794]], "relaxed_in": "r²SCAN", "starting_structure": "a calculated one, made by putting other elements into a structure from the Materials Project or the Crystallography Open Database and relaxing it with the learned potential PET-OMat"}, "ground_state": {"method": "r²SCAN", "program": "dft", "energy_above_hull_meV_per_atom": 18, "magnetic_order": "ferromagnetic"}, "notes_on_the_results": {"notes": ["The free electrons' plasma energy is 4.32 eV (4.7 along a, 3.8 along b and 4.4 along c). The plasmon is given for light polarised along a, where the crystal conducts best. That polarisation's ε₁ first rises through zero at 1.77 eV, but with an ε₂ of 22 that is too damped to count as a plasmon. That polarisation has no plasmon up to 24 eV.", "For light polarised along a, the ε₂ of the transitions between bands is already over 1 at 0.3 eV, the lowest energy that is looked at, so no onset is given.", "At 633 nm, depending on the polarisation, it reflects 56% along a, 56% along b and 54% along c, a contrast of 3 points by the unrounded values.", "The absorption of a small sphere of it in water has no strong, clear peak between 0.5 and 5 eV, but rises to 37 μm² per μm³ by 5 eV. The sphere's plasmon needs ε₁ near −3.5 and a small ε₂.", "From 5.20 eV to 6.36 eV, ε₁ is negative for one polarisation and positive for another, and that is the widest of several such stretches. But to count as hyperbolic it has to be larger in size than ε₂ in both, and no such range is 0.05 eV wide. Within that stretch it comes nearest at 5.73 eV, where ε is 1.7 + 13i along a, −1.5 + 12i along b and 0.89 + 11i along c."]}, "run_times": {"this_property": ["r²SCAN single point with independent-particle optics (8 atoms, 1,152 k-points, 84 bands, k·p interpolation between the k-points, spin-polarised): 76 s on 16 vCPUs (AMD EPYC)."]}}